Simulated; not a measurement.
{"formula": "Pd4AuIn3", "space_group": "P4/mmm", "property": "electric field gradients and quadrupole couplings", "method": {"name": "r²SCAN", "program": "our DFT code", "known_error": "These runs use's own PAW data, which differ from the ground state's."}, "notes": ["The gradients are for atoms at rest. Vzz is the tensor's principal value of largest size. A coupling is the size of eQVzz/h, for the isotope's tabulated quadrupole moment Q (Stone, IAEA, INDC(NDS)-0833, 2021). A site's number counts its element's sites in the structure's order.", "Spin–orbit coupling is left out, which can move the gradients at and beside Au and In. In our tests it moved some heavy elements' by next to nothing, and Bi's in Bi₂Se₃ by over half.", "At Pd, In1 and In3, a coarser mesh of k-points may change the gradient by up to a quarter, or by 0.04 × 10²¹ V/m² where it is small."], "caution": "Some of these results are doubtful; see the notes after them.", "structure": {"cell": {"a": 4.516, "c": 6.685}, "sites": [["Pd", "4i", 0, 0.5, 0.2563], ["Au", "1a", 0, 0, 0], ["In", "1b", 0, 0, 0.5], ["In", "1c", 0.5, 0.5, 0], ["In", "1d", 0.5, 0.5, 0.5]], "relaxed_in": "r²SCAN", "starting_structure": "a calculated one from the Alexandria database"}, "values": {"sites": {"Pd": {"Vzz_1e21_V_per_m2": -3.79, "asymmetry": 0.46, "isotope": "105Pd", "quadrupole_coupling_size_MHz": 60.4, "highest_NQR_line_MHz": 17.5}, "Au": {"Vzz_1e21_V_per_m2": -4.11, "asymmetry": 0.0, "Vzz_axis": "along c", "isotope": "197Au", "quadrupole_coupling_size_MHz": 54.3, "highest_NQR_line_MHz": 27.1}, "In1": {"Vzz_1e21_V_per_m2": -1.44, "asymmetry": 0.0, "isotope": "115In", "quadrupole_coupling_size_MHz": 26.8, "highest_NQR_line_MHz": 4.47}, "In2": {"Vzz_1e21_V_per_m2": null}, "In3": {"Vzz_1e21_V_per_m2": 0.92, "asymmetry": 0.0, "isotope": "115In", "quadrupole_coupling_size_MHz": 17.1, "highest_NQR_line_MHz": 2.86}}}, "ground_state": {"method": "r²SCAN", "program": "our DFT code", "energy_above_hull_meV_per_atom": 16, "magnetic_order": "none"}, "notes_on_the_results": {"notes": ["In 10²¹ V/m², Vzz comes out as −0.28 (asymmetry 0.00) at In2. That isn't given as a value, since it changes much with the k-points.", "By Löwdin's projections in our DFT code, Au's d orbitals hold 9.72 electrons, and dxy + dx²−y² − (dxz + dyz)/2 − dz² is −0.01, with z along the axis of Vzz. These counts move charge from anions to cations, so they compare only between sites with like neighbours, and to about 0.03 electron. A positive imbalance makes Vzz more positive, but uneven p orbitals, which aren't counted, often outweigh it.", "The gradient at Pd is what is left of large parts that cancel. In our repeats of gradients over 0.3 × 10²¹ V/m² that passed our other checks, our DFT code's and VASP's sizes differed by over a quarter at 3 of 36 sites of Pd.", "The gradient at Au is less sure than the known error says. Those of linear gold(I) were 11 to 38% too small, and those of square-planar gold(III) up to 1.9 mm/s off, most of all where the measured one is near zero.", "The remaining notes are on the crystal's structure and ground state.", "The crystal's relaxation began in space group Pmma with 16 atoms in the primitive cell, and ended within 0.03 Å of the higher symmetry of space group P4/mmm."]}, "run_times": {"this_property": ["Our DFT code, r²SCAN single point with electric field gradients (8 atoms, 2,916 k-points): 52 s on 4 vCPUs (Intel Xeon).", "Our DFT code, r²SCAN single point with electric field gradients on a coarser k-mesh as a check (8 atoms, 1,372 k-points): 43 s on 4 vCPUs (Intel Xeon).", "Our DFT code, r²SCAN single point (8 atoms, 640 k-points): 29 s on 4 vCPUs (Intel Xeon).", "Together these used 8.3 vCPU-minutes."]}}